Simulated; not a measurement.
{"formula": "Y3Ag", "space_group": "P4/mmm", "property": "orbital make-up of the electronic states", "method": {"name": "r²SCAN, with Löwdin's projections of the states", "program": "our DFT code", "known_error": "In our tests on 61 crystals, our DFT code and VASP agreed within 0.05 eV on a centre and 1 point on a share nine times in ten, but another choice of orbitals often changes a share by 10 to 60% of itself, and typically moves a centre by 0.1 eV, or by 0.3 for an early metal's d and 0.7 for a metal's p."}, "notes": ["Our DFT code projects the states on free atoms' orbitals, made orthogonal by Löwdin's method, and our own script averages over energy, so counts and shares are approximate.", "A shell's centre is the mean energy of the middle 80% of its filled states, over all its element's atoms, and its marks are the means around their 10% and 90% points. Its count includes its share of the bonds, so a formally empty shell has one too.", "Energies are from the Fermi level, and states are counted down to −12 eV, or −17 for Y 4d. A shell may have gaps between its marks, so its centre is a mean and needn't be a level. Weight in a distant band can pull a mark far out, and the centre too.", "Densities of states are of both spins, and are converged to about 5%, except beside narrow peaks and in dips. Those at the Fermi level are averaged over about 0.1 eV, so beside a steep edge they take in its tail.", "The rest of the states lies in shells that aren't named, such as most elements' outer s, or in no orbital, as between the atoms. Most metals' empty p shells aren't projected on, so their neighbours' counts and shares take in part of that weight.", "The d shell of Y is wide enough to take in part of the neighbours' states, so its weight in the filled states and at the Fermi level can be too high.", "The remaining notes are on the crystal's structure and ground state.", "r²SCAN can give a metal moments that are too large, or that the real one lacks, and can choose the wrong order."], "caution": "The crystal's structure or ground state is in some doubt; see the notes after the results.", "values": {"filled_shells": {"Y 4d": {"electrons_per_atom": 2.1, "centre_eV": -1.1, "lower_mark_eV": -3.4, "upper_mark_eV": -0.2}, "Ag 4d": {"electrons_per_atom": 9.7, "centre_eV": -5.19, "lower_mark_eV": -5.5, "upper_mark_eV": -4.9}}, "states_at_the_fermi_level_per_eV_per_atom": 0.88, "mean_states_per_eV_per_atom_in_ranges_from_the_fermi_level": {"−1.5 to 0 eV": 0.93, "−0.3 to 0 eV": 1.07, "0 to 0.3 eV": 0.78, "0 to 1.5 eV": 1.04}, "shares_at_the_fermi_level_percent": {"Y 4d": 81, "Ag 4d": 2, "the rest": 17}, "states_at_the_fermi_level_per_eV_per_atom_of_its_element": {"Y 4d": 0.95, "Ag 4d": 0.064}}, "structure": {"cell": {"a": 3.639, "c": 8.754}, "sites": [["Y", "1a", 0, 0, 0], ["Y", "2h", 0.5, 0.5, 0.2943], ["Ag", "1b", 0, 0, 0.5]], "relaxed_in": "r²SCAN", "starting_structure": "a calculated one from the Alexandria database"}, "ground_state": {"method": "r²SCAN", "program": "our DFT code", "energy_above_hull_meV_per_atom": 49, "magnetic_order": "ferromagnetic", "kind_of_order_is_decided_in_this_method": false}, "notes_on_the_results": {"notes": ["Within 1.5 eV of the Fermi level the density of states, per eV and atom and averaged over about 0.1 eV, is highest (1.34) at +1.05 eV. Within 1.5 eV of the Fermi level it is lowest (0.59) at the lower end of that range.", "The remaining notes are on the crystal's structure and ground state.", "The magnetic order is undecided, since the lowest states are too close to rank with confidence."]}, "run_times": {"this_property": ["Our DFT code, r²SCAN single point with density of states (4 atoms, 400 k-points, 2,592-point k-mesh for the density of states, spin-polarised): 87 s on 16 vCPUs (AMD EPYC)."]}}